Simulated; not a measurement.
{"formula": "TlNbV2O8", "space_group": "Pnma", "property": "spin–orbit splittings at the band edges", "method": {"name": "r²SCAN with spin–orbit coupling", "program": "dft", "known_error": "In our tests on 11 semiconductors with no atom heavier than tellurium, r²SCAN's split-off energies were typically 5% under the measured ones (in Carrier and Wei, arXiv:cond-mat/0403409), while its gaps are usually too narrow, and its spin splittings have had only one test against measurement (Sakano et al., arXiv:1205.3005)."}, "notes": ["The bands, and so the gap, were made self-consistent with spin–orbit coupling, with no atom moved.", "The crystal has an inversion, which with time reversal keeps every level twofold, so no band's spins are split.", "Coordinates of k are in the reciprocal axes of the conventional cell.", "The remaining notes are on the crystal's structure and ground state.", "In our tests on thirteen oxides of pentavalent V, the gap in r²SCAN was from 13% narrower than the measured one to 30% wider, and more often wider."], "values": {"r²SCAN_gap_without_the_coupling_eV": 2.82, "r²SCAN_gap_with_the_coupling_eV": 2.81, "valence_top_at": "near k = (0.5, 0.33, 0.5)", "conduction_bottom_at": "near k = (0, 0.25, 0)", "valence_spin_splitting_meV": 0, "valence_spin_splitting_coefficient_α_eV_Å": 0, "conduction_spin_splitting_meV": 0, "conduction_spin_splitting_coefficient_α_eV_Å": 0}, "structure": {"cell": {"a": 15.041, "b": 5.603, "c": 8.815}, "sites": [["Tl", "4c", 0.1185, 0.25, 0.069], ["Nb", "4c", 0.3763, 0.25, 0.1752], ["V", "4c", 0.2153, 0.25, 0.48], ["V", "4c", 0.476, 0.25, 0.793], ["O", "4c", 0.1316, 0.25, 0.3655], ["O", "4c", 0.3119, 0.25, 0.3677], ["O", "4c", 0.3946, 0.25, 0.6731], ["O", "4c", 0.4371, 0.25, 0.9765], ["O", "8d", 0.0427, -0.0001, 0.7455], ["O", "8d", 0.2083, 0.5066, 0.5915]], "relaxed_in": "r²SCAN", "starting_structure": "a calculated one from the Materials Project"}, "ground_state": {"method": "r²SCAN", "program": "dft", "energy_above_hull_meV_per_atom": 0, "magnetic_order": "none"}, "notes_on_the_results": {"notes": ["Without the coupling, neither edge is a threefold level that lies clear of the other bands, so no split-off energy is given."]}, "run_times": {"this_property": ["r²SCAN+SOC single point with band energies (48 atoms, 12 k-points, with a search for the band edges over many further k-points): 29 s on 16 vCPUs (AMD EPYC)."]}}